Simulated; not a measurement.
{"formula": "ZrNi5", "space_group": "F-43m", "property": "sound speeds, the Debye temperature, and rough estimates of the thermal conductivity", "method": {"name": "Christoffel's equation for sound, starting from the crystal as relaxed in BLYP", "program": "dft", "run_in": "BLYP", "by_quantity": ["Debye temperature, longitudinal speed of sound, transverse speed of sound: BLYP, from the elastic constants"], "in_general": "The elastic constants, from strained cells in the ground state's own method, give the speeds and the Debye temperature. Cahill's model gives the conductivity of a glass, and Slack's formula a rough one for the crystal, with no scattering calculated and the anharmonicity guessed from Poisson's ratio. In our test on 51 measured crystals, with r²SCAN's elastic constants, Slack's was typically off by a factor of 2.6, either way. The ground state's own program gives the stresses. Our own scripts fit the elastic constants to them, and apply the published formulas."}, "values": {"longitudinal_sound_speed_of_a_polycrystal_in_km/s": 5.59, "shear_sound_speed_of_a_polycrystal_in_km/s": 2.92, "Debye_mean_of_the_sound_speeds_in_km/s": 3.26, "highest_sound_speed_in_any_direction_in_km/s": 5.67, "lowest_sound_speed_in_any_direction_in_km/s": 2.75, "acoustic_impedance_of_a_polycrystal_in_MRayl": 45.4, "Debye_temperature_from_the_elastic_constants_in_K": 411, "least_lattice_thermal_conductivity_at_300_K_by_Cahill's_model_in_W/(m_K)": 1.0, "lattice_thermal_conductivity_at_300_K_by_Slack's_formula_in_W/(m_K)": null}, "structure": {"cell": {"a": 6.803}, "sites": [["Zr", "4a", 0, 0, 0], ["Ni", "4c", 0.25, 0.25, 0.25], ["Ni", "16e", 0.624, 0.624, 0.624]], "relaxed_in": "BLYP", "starting_structure": "a calculated one from the Materials Project"}, "notes_on_the_results": {"notes": ["Sound, from the elastic constants by the DFT code's BLYP: in a polycrystal 5.59 km/s lengthwise and 2.92 in shear, from a bulk modulus of 162 GPa, a shear modulus of 69.0 GPa and a density of 8.12 g/cm³. Its acoustic impedance is 45.4 MRayl.", "The three waves' speeds in km/s are 5.48, 3.03 and 3.03 along a. Over all directions they range from 2.75 to 5.67.", "Debye temperature: 411 K, from a mean speed of 3.26 km/s, which is over the single crystal's directions and weights the slowest waves most.", "Cahill's model gives 1.00 W/(m K) at 300 K for the conductivity that its lattice would have as a glass, which is roughly the least that it could have.", "In BLYP it is a metal, whose electrons carry and scatter heat, so Slack's estimate is left out."]}, "run_times": {"this_calculation": ["BLYP relaxation in a fixed cell for the elastic constants, 3 runs (6 atoms, 14×14×14 k-mesh, spin-polarised): from 35 s (3 steps) to 2.5 min (4 steps) on 16 vCPUs, summing to 5.0 min."]}}